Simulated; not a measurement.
{"formula": "MnIrSn", "space_group": "F-43m", "property": "the formation energy and the cohesive energy", "method": {"name": "the RPA on formation and cohesion, starting from the crystal as relaxed in r²SCAN", "program": "VASP 6.6.1", "as_run": ["VASP calculated the energy by the RPA, with exact exchange, on r²SCAN's orbitals, for the structure that r²SCAN relaxed, and moved no atom."], "by_quantity": ["formation energy: RPA; from α-Mn and white Sn", "cohesive energy: RPA"], "in_general": "Exact exchange plus correlation in the random-phase approximation (RPA), on r²SCAN's orbitals, for the relaxed crystal, its elements and most free atoms, without vibrations. It takes metals and magnets. In our tests it missed 41 measured formation enthalpies by 0.05 eV per atom on average, and r²SCAN by 0.07. Twelve light insulators' cohesive energies were 0.1 to 0.4 eV per atom below the measurements in Goldzak et al. (2022). VASP gives the exchange and correlation energies. In a second check, our DFT code repeats them for the crystal and most elements, but no free atom. Our own scripts combine and extrapolate runs with several cutoffs, k-meshes, boxes and frozen cores.", "caveats": ["In our two tests on magnetic alloys the RPA was no surer than r²SCAN: both came within 0.02 eV per atom of CoPt's measured formation enthalpy, and bound FePt about 0.1 too strongly.", "The error is judged from the changes with the k-mesh and from tests against a second program. The cohesive energy's error also has an allowance for the free atoms, which is largest, and partly a guess, for an open d shell. Both errors leave out the RPA's own error.", "The RPA's orbitals, r²SCAN's and not PBEsol's, were chosen here partly because they matched measured energies and volumes slightly better, in tests that may have included this crystal."]}, "notes": ["VASP calculated the energy by the RPA, with exact exchange, on r²SCAN's orbitals, for the structure that r²SCAN relaxed, and moved no atom.", "In our two tests on magnetic alloys the RPA was no surer than r²SCAN: both came within 0.02 eV per atom of CoPt's measured formation enthalpy, and bound FePt about 0.1 too strongly.", "Each code has its own such shift, which cancels in a formation energy as far as the atoms keep their elements' moments.", "The error is judged from the changes with the k-mesh and from tests against a second program. The cohesive energy's error also has an allowance for the free atoms, which is largest, and partly a guess, for an open d shell. Both errors leave out the RPA's own error. The calculations went as far as 64 k-points for MnIrSn."], "structure": {"cell": {"a": 6.136}, "sites": [["Mn", "4a", 0, 0, 0], ["Ir", "4c", 0.25, 0.25, 0.25], ["Sn", "4b", 0.5, 0.5, 0.5]], "relaxed_in": "r²SCAN", "starting_structure": "a calculated one from the Open Quantum Materials Database"}, "values": {"formation_energy_by_the_RPA_in_eV_per_atom": "-0.28 (from α-Mn and white Sn)", "cohesive_energy_by_the_RPA_in_eV_per_atom": 4.61}, "notes_on_the_results": {"notes": ["Formation energy by the RPA: −0.28 ± 0.04 eV per atom, from α-Mn (space group I-43m), fcc Ir (space group Fm-3m) and white Sn (space group I4_1/amd), whose energies were found beforehand. That form of Mn is over our size limit for this set-up of the RPA, so its energy is taken as that of antiferromagnetic γ-Mn (space group I4/mmm), less the 64 meV per atom by which PBE puts that above it. r²SCAN makes the moments of metallic Mn too large, so the magnetic part of its energy is the RPA's on PBEsol's orbitals, which in VASP lowers the metal's energy by 0.03 eV for each Mn atom. Solid Ir and Sn are as r²SCAN+rVV10 relaxed them, and Mn as PBE did.", "r²SCAN itself gives a formation energy of −0.329 eV per atom, from antiferromagnetic δ-Mn (space group Im-3m, lower in r²SCAN than its usual form) and grey Sn (space group Fd-3m).", "Cohesive energy by the RPA: 4.61 ± 0.11 eV per atom, from free atoms, without zero-point motion. For comparison, it gives 2.46 for α-Mn, 7.2 ± 0.3 for fcc Ir and 3.28 for white Sn, in eV per atom.", "r²SCAN itself gives a cohesive energy of 4.87 eV per atom. All of these leave out spin–orbit coupling, which lowers a free atom of Ir or Sn, whose shell is open. That alone would make a measured cohesive energy lower, by up to about 0.35 eV per atom.", "MnIrSn was run with spin, in the magnetic order that it was relaxed in, and r²SCAN's orbitals give it up to 3.8 μB on an atom.", "The energy of MnIrSn is lowered by an estimated 0.01 eV per atom, in step with its pure elements' when their magnetism is taken from PBEsol's orbitals, which give truer moments."], "on_the_method": {"uncertainty_of_the_calculation": {"formation energy": "0.04 eV per atom", "cohesive energy": "0.11 eV per atom"}}}, "run_times": {"this_calculation": ["Choice of k-meshes: 1 s on 4 vCPUs (AMD EPYC).", "VASP, r²SCAN ground state, 2 runs (6 atoms, spin-polarised): 37 s (12 k-points) and 82 min (18×18×18 k-mesh) on 16 vCPUs (Intel Xeon).", "VASP, RPA@r²SCAN total energy with its ground state (6 atoms, 12 k-points, 460 eV cutoff, all bands, 307 eV response cutoff, spin-polarised): 46 min on 32 vCPUs (Intel Xeon).", "VASP, EXX@r²SCAN energy with its ground state, 2 runs (6 atoms, 3×3×3 k-mesh, spin-polarised): 2.2 to 2.6 min each on 16 vCPUs.", "VASP, RPA@r²SCAN total energy at reduced cutoffs with its ground state (6 atoms, 12 k-points, 380 eV cutoff, bands to 194 eV, 133 eV response cutoff, spin-polarised): 9.4 min on 16 vCPUs (Intel Xeon).", "VASP, RPA@r²SCAN total energy at reduced cutoffs with its ground state, 2 runs (6 atoms, 380 eV cutoff, bands to 194 eV, 133 eV response cutoff, spin-polarised): 13 min (32 k-points) and 34 min (4×4×4 k-mesh) on 32 vCPUs (Intel Xeon).", "Together these used 76 vCPU-hours."]}}